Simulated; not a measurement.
{"formula": "ZrPd8Al2", "space_group": "C2/m", "property": "orbital make-up of the electronic states", "method": {"name": "r²SCAN, with Löwdin's projections of the states", "program": "our DFT code", "known_error": "In our tests on 61 crystals, our DFT code and VASP agreed within 0.05 eV on a centre and 1 point on a share nine times in ten, but another choice of orbitals often changes a share by 10 to 60% of itself, and typically moves a centre by 0.1 eV, or by 0.3 for an early metal's d and 0.7 for a metal's p."}, "notes": ["Our DFT code projects the states on free atoms' orbitals, made orthogonal by Löwdin's method, and our own script averages over energy, so counts and shares are approximate.", "A shell's centre is the mean energy of the middle 80% of its filled states, over all its element's atoms, and its marks are the means around their 10% and 90% points. Its count includes its share of the bonds, so a formally empty shell has one too.", "Energies are from the Fermi level, and states are counted down to −12 eV, or −17 for Zr 4d and Al 3p. A shell may have gaps between its marks, so its centre is a mean and needn't be a level. Weight in a distant band can pull a mark far out, and the centre too.", "Densities of states are of both spins, and are converged to about 5%, except beside narrow peaks and in dips. Those at the Fermi level are averaged over about 0.1 eV, so beside a steep edge they take in its tail.", "The rest of the states lies in shells that aren't named, such as most elements' outer s, or in no orbital, as between the atoms. Most metals' empty p shells aren't projected on, so their neighbours' counts and shares take in part of that weight."], "values": {"filled_shells": {"Zr 4d": {"electrons_per_atom": 2.7, "centre_eV": -3.01, "lower_mark_eV": -5.1, "upper_mark_eV": -0.4}, "Pd 4d": {"electrons_per_atom": 9.3, "centre_eV": -3.09, "lower_mark_eV": -4.9, "upper_mark_eV": -1.3}, "Al 3p": {"electrons_per_atom": 2.1, "centre_eV": -3.87, "lower_mark_eV": -6.2, "upper_mark_eV": -0.7}}, "states_at_the_fermi_level_per_eV_per_atom": 0.43, "mean_states_per_eV_per_atom_in_ranges_from_the_fermi_level": {"−1.5 to 0 eV": 0.77, "−0.3 to 0 eV": 0.45, "0 to 0.3 eV": 0.46, "0 to 1.5 eV": 0.34}, "shares_at_the_fermi_level_percent": {"Pd 4d": 39, "Zr 4d": 19, "Al 3p": 17, "the rest": 26}, "states_at_the_fermi_level_per_eV_per_atom_of_its_element": {"Zr 4d": 0.89, "Pd 4d": 0.23, "Al 3p": 0.39}}, "structure": {"cell": {"a": 13.769, "b": 4.075, "c": 6.367, "beta": 110.98}, "sites": [["Zr", "2a", 0, 0, 0], ["Pd", "4i", 0.1096, 0, 0.4689], ["Pd", "4i", 0.1802, 0, 0.9311], ["Pd", "4i", 0.3469, 0, 0.7843], ["Pd", "4i", 0.4597, 0, 0.2735], ["Al", "4i", 0.2835, 0, 0.3441]], "relaxed_in": "r²SCAN", "starting_structure": "a calculated one from the Alexandria database"}, "ground_state": {"method": "r²SCAN", "program": "our DFT code", "energy_above_hull_meV_per_atom": 70, "magnetic_order": "none"}, "notes_on_the_results": {"notes": ["Within 1.5 eV of the Fermi level the density of states, per eV and atom and averaged over about 0.1 eV, is highest (1.48) at the lower end of that range. Within 1.5 eV of the Fermi level it is lowest (0.27) at the upper end of that range."]}, "run_times": {"this_property": ["Our DFT code, r²SCAN single point with density of states (11 atoms, 486 k-points, 3,179-point k-mesh for the density of states): 46 s on 16 vCPUs (AMD EPYC)."]}}